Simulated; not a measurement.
{"fragment": "Al(N(CH3)2)3", "formula": "AlC6H18N3", "covered_by": "CO*, 10 in the cell, or 6.2 a nm²", "face": "RuAl(100)", "about": "Part of a network of reactions for the thermal atomic layer deposition of RuAl on itself. The slab was cut from the crystal at rev-vdW-DF2's lattice (a = 2.993 Å), and is 8.8 Å thick, with its lowest 57% of atoms held and Al outermost. In rev-vdW-DF2 it had the lowest surface energy of 8 endings of 5 low-index faces that aren't polar, each in its smallest cell, at chemical potentials midway between those of the film's equilibria with its two neighbouring solids. In rev-vdW-DF2's tests of this slab with Cl, CO and an adatom, a finer k-mesh than the energies' moved an energy of adsorption by up to 0.02 eV (0.9%), a wider cell (where the site was the same) by 0.02 eV (0.9%), and more held layers by 0.02 eV (1.2%), where the percentages are of those energies' mean size.", "method": "Plane-wave PAW DFT in our DFT code. rev-vdW-DF2 made the structures and vibrations, from starts that learned potentials proposed, and r²SCAN+rVV10, optB88-vdW and RPBE are single points on those structures. optB88-vdW is close kin to rev-vdW-DF2, so their agreement shows little. RPBE has no dispersion, so it binds large fragments too weakly, to the slab and to each other. A star marks what is adsorbed. Energies are electronic, with no zero-point energy unless they say so. PET-MAD ran with D3 dispersion. The slab is Al72Ru54, with its lowest 72 atoms held, in a cell of 1.61 nm² by 30 Å, with a dipole correction. Its k-mesh is 2×2 shifted for structures and 3×3 for energies, which are extrapolated from a Gaussian smearing of 0.2 eV. Each energy had a search for lower electronic states. rev-vdW-DF2's also tested for a magnet, and the other methods have spin only where it found one. In a bond or a structure the slab's atoms are marked (s) and the layer's (l), and z is from the slab's highest atom under the layer alone. Atoms count as bonded within 1.22 times the sum of their covalent radii plus 0.1 Å, and hollows of different stacking aren't told apart. Wavenumbers are with the slab held still, so by the reduced mass the stretch of a bond to one of its atoms is too low, by up to about half where that atom is much the lighter. The layer is held still too, so the stretch of a heavy atom's bond to one of its light atoms can be several times too low. The layer's copies are spectators, and whatever the equation names is added to them. Every structure has that same count, which stay whole on the slab but are arranged anew, and its energy is taken against the layer alone, as its own search arranged it, which needn't be the lowest way. What is added can squeeze the spectators into the rest of a small cell, which can cost more than on a wide face at this coverage. Only a metal atom that is added, bare or in a complex, may bond to spectators, and not if one of its ligands is their like. Any other bond to one counts as another species, and so as another step. Whether such a layer would form, or last at a process's temperature, isn't tested here.", "the_layer_alone_in_rev-vdW-DF2": {"copies_by_their_bonds": {"C to 1 Al": 10}}, "known_errors": ["Against 9 binding energies of H, O and small molecules on Ru, Rh and Ir, derived from measurements, the mean absolute error was 0.33 eV (29% of the mean size) in rev-vdW-DF2, 0.49 (43%) in r²SCAN+rVV10, 0.33 (29%) in optB88-vdW and 0.29 (25%) in RPBE. In rev-vdW-DF2, all of them were too strong. RPBE's error is mostly that of NH₃ and two alkanes, which it binds too weakly or not at all. In rev-vdW-DF2, 7 differences between them of over 0.2 eV (0.61 on average) were 25% off, and 100% had the right sign. So rev-vdW-DF2 missed our pass mark (0.2 eV and 25%, with differences under 50% off and 85% right in sign). Trends between faces are barely tested. No measured case had a halogen, a precursor or a large ligand, or was on Mo or a compound.", "In all 26 whole reactions that were checked against tabulated enthalpies (of metal halides, carbonyls and RuO₄), all four methods put the way from the gaseous precursor to the film too far uphill, by a mean 1.6 to 1.9 eV a molecule (47% to 57% of the mean size). Their spread doesn't show this error, and how it's shared among the steps is unknown.", "That check is of clean faces. Among spectators only two values were checked, water's binding among O on Ru and CO's barrier to burning among O on Rh (with 0.44 of a layer, against the measured 0.5), and the mean absolute error was 0.18 eV (20% of the mean size) in rev-vdW-DF2, 0.33 (37%) in r²SCAN+rVV10, 0.18 (21%) in optB88-vdW and 0.27 (30%) in RPBE. These are too few for a pass.", "A lower arrangement may exist. A fragment that is no step's reactant has seldom had such a start.", "Of 161 random states and tops on covered faces, a search twice as long from another seed found one lower by over 0.1 eV for 29 (18%), by 1.12 eV at most, and only a higher one for 25. It found one for 1 of the 2 that had none.", "In 14 random cases with no spin in the narrower cells, VASP's r²SCAN+rVV10 gave the saddles' heights over their two ends within 0.008 eV of this program's on average (1.0% of their mean size), and 0.04 eV at worst."], "search": "The learned potential PET-MAD relaxed 56 starts, and then 32 changes to the lowest. The starts brought the free molecule down onto the layer or into a hole in it, or took its poses from the clean face, so a lower form may lie behind a barrier. Some were set aside, as two spectators came within bonding distance (4 starts). Another learned potential relaxed the lowest again. DFT relaxed 5 of the proposed structures.", "reaction": "Al(N(CH3)2)3(g) → Al(N(CH3)2)3*", "its_energy_eV": {"covered": {"rev-vdW-DF2": -0.69, "r²SCAN+rVV10": -0.7, "optB88-vdW": -0.97, "RPBE": 0.92, "range": "1.89 eV, 230% of their mean size (0.28 eV without RPBE)", "signs": "differ, but only by RPBE's"}, "clean": {"rev-vdW-DF2": -2.96, "r²SCAN+rVV10": -3.12, "optB88-vdW": -3.05, "RPBE": -1.15}}, "rise_from_the_clean_face_eV": {"rev-vdW-DF2": 2.26, "r²SCAN+rVV10": 2.42, "optB88-vdW": 2.08, "RPBE": 2.07, "range": "0.35 eV, 16% of their mean size (0.34 eV without RPBE)", "signs": "agree"}, "entrance": "PET-MAD pressed the molecule through the layer onto the slab and lifted it off in several ways, and DFT relaxed only the highest point of the lowest one or two, with the height of its centre held and springs that keep its bonds from stretching far, which can raise it. A point whose layer then moved by over 0.8 Å is passed over, so the easiest way in may be lower. It lay 5.3 Å from the slab, and at -0.21 eV against the free molecule in rev-vdW-DF2. So no clear barrier over the gas was seen, but the potential may hide one further in. The layer moved by up to 0.3 Å in that relaxation, so a point further in may lie higher.", "in_rev-vdW-DF2": {"bonded": "no bond to the slab; Al to a spectator's O", "bonded_on_the_clean_face": "Al to 4 Al and 1 Ru; N to 1 Al (×2)", "bonds_to_the_slab_Å": "none, and the nearest contact is 2.09 Å", "own_bonds_Å": {"Al1–N6": 1.85, "C2–N6": 1.45, "N6–C7": 1.42, "C7–H10": 1.16, "Al1–N15": 1.82, "C11–N15": 1.44, "N15–C16": 1.45, "Al1–N24": 1.82, "C20–N24": 1.45, "N24–C25": 1.44}, "bader_charge_e": 0.21, "bader_charges_e": {"Al1": 2.47, "C2": 0.36, "N6": -1.34, "C7": 0.38, "C11": 0.36, "N15": -1.35, "C16": 0.36, "C20": 0.36, "N24": -1.34, "C25": 0.37}, "work_function_eV": {"the_layer_alone": 4.44, "with_it": 4.55}, "wavenumbers_cm-1": "32 43 52 64 70 84 96 104 111 119 141 167 169 185 195 225 231 234 254 260 274 282 284 315 380 382 397 526 614 635 963 969 984 1053 1053 1057 1072 1073 1076 1105 1115 1118 1168 1171 1176 1238 1242 1246 1319 1383 1386 1392 1407 1409 1414 1417 1418 1423 1427 1429 1431 1442 1446 1454 1462 1465 2322 2759 2825 2833 2836 2844 2852 2854 2865 2866 2872 2888 2941 2984 2986 2998 3012 3019", "to_the_nearest_spectators_Å": ["Al1–O(l) 1.88", "H9–C(l) 2.54", "H13–O(l) 2.59"], "structure_Å": "Al1 0.00 0.00 4.35; C2 0.65 2.87 4.29; H3 1.51 2.52 4.87; H4 1.03 3.54 3.49; H5 0.02 3.50 4.95; N6 -0.09 1.75 3.75; C7 -1.21 2.15 3.00; H8 -1.78 2.99 3.45; H9 -1.92 1.33 2.82; H10 -0.92 2.56 1.96; C11 2.58 -1.03 3.68; H12 2.63 -2.13 3.44; H13 3.60 -0.72 3.96; H14 2.32 -0.51 2.74; N15 1.62 -0.74 4.71; C16 1.97 -1.35 5.97; H17 2.95 -0.98 6.35; H18 2.06 -2.46 5.89; H19 1.21 -1.13 6.74; C20 -1.64 -1.72 5.94; H21 -0.96 -2.44 5.46; H22 -1.58 -1.87 7.04; H23 -2.68 -1.99 5.64; N24 -1.31 -0.36 5.56; C25 -2.19 0.61 6.16; H26 -2.16 0.58 7.27; H27 -1.91 1.63 5.85; H28 -3.25 0.45 5.87; O(l) -0.53 -0.96 2.82; C(l) -3.59 -0.37 1.93; O(l) 5.87 0.12 3.04"}, "notes": ["Al(N(CH3)2)3* is bound differently on the clean face (Al to 4 Al and 1 Ru; N to 1 Al (×2)), so the two faces' values are of unlike states."], "doubts": ["Some of these results are doubtful; see the notes after them."], "notes_on_the_results": {"doubts": ["In rev-vdW-DF2 4 of 5 starts of Al(N(CH3)2)3* didn't stay as they were. The lowest of those bonded to a spectator, or changed or pushed off one, 3.15 eV below the given state, which may be short-lived."]}, "run_times": ["a search for a fragment's layers with the learned potential PET-MAD (178 atoms): 6,354 s on 16 vCPUs (Intel Xeon).", "anneals by molecular dynamics, and relaxations with a learned potential, and not DFT (146 atoms): 112 s on one shared H100.", "relaxations with a learned potential, and not DFT, 2 runs (146 to 174 atoms): 2 s each on one shared H100.", "rev-vdW-DF2 relaxation of a slab in our DFT code, 9 runs (146 to 174 atoms): 272 to 2,943 s each on 16 vCPUs (AMD EPYC, Intel Xeon).", "rev-vdW-DF2 single point on a slab in our DFT code, with a search for lower electronic states, 6 runs (146 to 174 atoms): 104 to 893 s each on 16 vCPUs (AMD EPYC, Intel Xeon).", "a search for a fragment's poses with the learned potential PET-MAD (154 atoms): 1,726 s on 16 vCPUs (AMD EPYC).", "a search for a fragment's poses among spectators with the learned potential PET-MAD (174 atoms): 1,801 s on 16 vCPUs (AMD EPYC).", "r²SCAN+rVV10 single point on a slab in our DFT code, with a search for lower electronic states, 4 runs (146 to 174 atoms): 228 to 866 s each on 16 vCPUs (AMD EPYC, Intel Xeon).", "optB88-vdW single point on a slab in our DFT code, with a search for lower electronic states, 4 runs (146 to 174 atoms): 126 to 217 s each on 16 vCPUs (AMD EPYC, Intel Xeon).", "RPBE single point on a slab in our DFT code, with a search for lower electronic states, 4 runs (146 to 174 atoms): 162 to 344 s each on 16 vCPUs (Intel Xeon).", "rev-vdW-DF2 force constants of an adsorbate by finite differences in our DFT code, 5 runs (174 atoms): 937 to 2,755 s each on 16 vCPUs (AMD EPYC, Intel Xeon).", "rev-vdW-DF2 relaxation with a molecule's height held in our DFT code, with the learned potential PET-MAD choosing the steps, 2 runs (174 atoms): 248 to 540 s each on 16 vCPUs (Intel Xeon).", "a run of our DFT code that needed more memory (174 atoms): 262 s on 16 vCPUs (AMD EPYC).", "rev-vdW-DF2 single point on a slab in our DFT code, with a search for lower electronic states (174 atoms): 209 s on 32 vCPUs (AMD EPYC)."]}